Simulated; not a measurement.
{"what": "The passage of one Y atom through graphene with a single C vacancy whose 3 rim atoms are replaced by N.", "series": ["Metals through graphene with a single C vacancy whose 3 rim atoms are replaced by N (the metal changes)", "Y through openings in graphene (the opening changes)"], "method": "Plane-wave PAW DFT in our DFT code, with a smooth cutoff about 510 eV, Gaussian smearing of 0.05 eV, a dipole correction and a search for lower electronic states at each minimum and top. Structures, and every value that names no other method, are from r²SCAN+rVV10 on a shifted 2×2 k-mesh, at its own lattice constant. The values of HSE06+rVV10, rev-vdW-DF2, RPBE are single points at those structures, and not their own minima or saddles. HSE06's rVV10 has our DFT code's own fitted damping. RPBE has no dispersion. Each value under energies includes the change that r²SCAN+rVV10 gave on a shifted 4×4 k-mesh. The periodic cell is neutral, with one guest, and the sheet free-standing, with no substrate, metal film or field. Energies are static, with no zero-point or thermal terms, and with collinear spin and no spin–orbit coupling.", "search": "The learned potential PET-MAD-S 1.6 proposed the structures: it dropped the atom on up to ten spots of each face (or of one, where they're alike) and put it at 16 random places in the sheet, all within 2.3 Å of the defect's middle, and relaxed 15 ways through, of which 2 had their minima relaxed in DFT. The minima and tops given here were then relaxed in r²SCAN+rVV10, with every atom free and the cell fixed, the tops by a climbing elastic band. The atom was also dropped into the widest channel in r²SCAN+rVV10 itself. The path is the lowest over all those hops, which may be joined through copies by symmetry. Hops that looked far lower than the highest weren't climbed. No path was tried on which the atom stays behind in place of one of the sheet's, so a lower route may exist. The landings and the path were chosen on the coarser k-mesh. In choosing the deepest minimum, one more within 0.15 eV of the lowest was also compared on the finer one.", "lab_check": "The barriers are unchecked, as we found no measured one for a metal's passage through a known opening. Against related measurements, mostly on supported sheets or bulk crystals, r²SCAN+rVV10 missed two of our marks. Taking a top under the free atom's energy plus 0.3 eV as passable, it gave 4 of 5 reported outcomes (3 of them inferred with DFT's help), but not the only one that was blocked, Au at bilayer silica. For K on graphene it gave a binding 46% (0.46 eV) stronger, and a height just over 7% lower, than those on graphite, against marks of 25% and 7%. It met our marks on 6 bond lengths in graphene's holes (1.2% off on average; 4 are EXAFS fits of N-doped carbon powders) and on adatoms' sites and magnetism (5 of 6 right, but not Co's site).", "known_errors": "The search can miss a lower path or minimum. A second one, with other random starts and twice the effort, moved 5 of 58 random cases' barriers by over 0.1 eV: one down by 0.4 eV (53%), and four up by 8 to 14%. Another learned potential led DFT to a barrier over 0.1 eV lower in 2 of 27 (by 4 to 5%), and to such a deeper minimum in 1 of 28 (by 7% of its binding). Cells about twice as large moved 10 barriers by 0.05 eV on average (1.5% of their mean, but 45% of the smallest), and their binding energies by up to 7%, though the cases that depend most on the k-mesh weren't among them. In 4 cases VASP, on the same structures, differed by up to 0.02 eV in the barrier (at most 8%) and up to 0.13 eV in the binding energy (29% of that one).", "definitions": "A minimum counts if the guest has pulled none of the sheet's atoms from its place and lies within 3.1 Å of the defect's axis, or else only where no other was found. A landing is the lowest such one that an atom dropped from that side relaxed into, which can lie within the sheet, or at which the proposed paths stopped at over 0.5 Å from the middle on that side, if the way from there has the same top. A barrier is the path's top over that landing, so it leaves out the energy to get away again afterwards. The binding energy is the free atom's and the empty sheet's, less that of the deepest minimum that counts, which needn't lie on the path. A height is over the sheet's middle plane, as that lies about the atom. The solid metal is hcp Y.", "empty_sheet": {"cell": "N3C68", "unstrained_lattice_constant_A": 2.455, "faces_are_alike": true, "widest_straight_channel_radius_to_the_nuclei_A": 1.5, "buckling_A": 0.37, "cell_moment_muB": {"r²SCAN+rVV10": 1.0, "HSE06+rVV10": 1.0, "rev-vdW-DF2": 0.68, "RPBE": 0.87}, "work_function_of_the_upper_face_eV": 4.62, "about": "This is the lowest form that was found from starts near the plain cut. One whose atoms have hopped to other sites could be lower.", "largest_move_as_the_opening_relaxed_A": 0.21}, "free_atom_moment_muB": {"r²SCAN+rVV10": 1.0, "HSE06+rVV10": 1.0, "rev-vdW-DF2": 1.0, "RPBE": 1.0}, "outcome": "The highest hop stays outside the sheet, on one face, so the crossing itself is easier than the barrier. In r²SCAN+rVV10 the opening holds the atom 4.6 eV more tightly than the perfect sheet does, so getting away costs more than passing.", "energies": {"barrier_from_above_eV": {"r²SCAN+rVV10": 3.24, "HSE06+rVV10": 3.46, "rev-vdW-DF2": 3.22, "RPBE": 3.02}, "binding_energy_eV": {"r²SCAN+rVV10": 6.35, "HSE06+rVV10": 6.35, "rev-vdW-DF2": 6.22, "RPBE": 5.34}, "top_over_the_free_atom_eV": {"r²SCAN+rVV10": -3.11, "HSE06+rVV10": -2.9, "rev-vdW-DF2": -3.0, "RPBE": -2.32}, "deepest_minimum_over_the_solid_metal_eV": {"r²SCAN+rVV10": -2.02}, "top_over_the_solid_metal_eV": {"r²SCAN+rVV10": 1.22}, "deepest_minimum_over_an_adatom_on_the_perfect_sheet_eV": {"r²SCAN+rVV10": -4.61, "HSE06+rVV10": -4.66, "rev-vdW-DF2": -4.53, "RPBE": -4.39}, "top_over_an_adatom_on_the_perfect_sheet_eV": {"r²SCAN+rVV10": -1.36, "HSE06+rVV10": -1.2, "rev-vdW-DF2": -1.31, "RPBE": -1.37}}, "agreement": {"barrier_from_above": "The 4 functionals span 0.44 eV (14% of r²SCAN+rVV10's value), and agree on the sign.", "binding_energy": "The 4 functionals span 1.01 eV (16% of r²SCAN+rVV10's value), and agree on the sign.", "top_over_the_free_atom": "The 4 functionals span 0.79 eV (25% of r²SCAN+rVV10's value), and agree on the sign."}, "rates": {"about": "log₁₀ of the passages a second of an atom at the upper landing, by Arrhenius's law with an assumed, and not calculated, attempt frequency of 10¹³ per second. It leaves out getting away on the far side, and the atom's leaving by easier ways.", "at_100_C": {"r²SCAN+rVV10": -30.8, "HSE06+rVV10": -33.7, "rev-vdW-DF2": -30.5, "RPBE": -27.8, "spread_in_decades": 5.9}, "at_400_C": {"r²SCAN+rVV10": -11.3, "HSE06+rVV10": -12.9, "rev-vdW-DF2": -11.1, "RPBE": -9.6, "spread_in_decades": 3.3}}, "landing_from_above": {"height_A": 1.67, "nearest_neighbours_A": {"N": [2.17, 2.17, 2.18]}, "guest_hirshfeld_moment_muB": 0.7, "guest_bader_charge_e": 1.51, "largest_move_of_a_sheet_atom_A": 0.52, "cell_moment_muB": {"r²SCAN+rVV10": 0.94, "HSE06+rVV10": 0.99, "rev-vdW-DF2": 0.79, "RPBE": 0.76}, "work_function_of_the_upper_face_eV": 3.51}, "top_of_the_path": {"height_A": 1.45, "nearest_neighbours_A": {"N": [2.17, 2.37], "C": [2.22, 2.37, 2.54, 2.62]}, "guest_hirshfeld_moment_muB": 0.0, "guest_bader_charge_e": 1.99, "sheet_bonds_opened": ["C–N from 1.34 to 2.86 Å"], "largest_move_of_a_sheet_atom_A": 1.7, "cell_moment_muB": {"r²SCAN+rVV10": 0.0, "HSE06+rVV10": 0.0, "rev-vdW-DF2": 0.0, "RPBE": 0.0}, "work_function_of_the_upper_face_eV": 3.53, "energy_of_bending_the_sheet_alone_eV": 6.73}, "path": {"about": "From above to below, in r²SCAN+rVV10, without the finer mesh. Energies count from the landing from above, and the images' include the smearing's entropy.", "steps": [{"minimum_eV": 0.0, "height_A": 1.67, "nearest_neighbours_A": {"N": [2.17, 2.17, 2.18]}}, {"hop": "climbed", "top_eV": 3.17, "images_height_A": [1.67, 1.45, 1.35, 1.45, 1.18], "images_eV": [0.0, 0.03, 1.17, 3.18, 2.8], "images_cell_moment_muB": [0.9, 1.0, 0.0, 0.0, 0.0]}, {"minimum_eV": 2.79, "height_A": 1.18, "nearest_neighbours_A": {"N": [2.2, 2.42], "C": [2.23, 2.3, 2.62, 2.73]}}, {"hop": "climbed", "top_eV": 2.95, "images_height_A": [1.18, 0.54, -0.3, -0.5, -0.61], "images_eV": [2.8, 2.96, 2.43, 2.21, 2.14], "images_cell_moment_muB": [0, 0, 0, 0, 0]}, {"minimum_eV": 2.13, "height_A": -0.61, "nearest_neighbours_A": {"N": [2.21, 2.38, 2.44], "C": [2.31, 2.38, 2.5, 2.63]}}, {"hop": "climbed", "top_eV": 2.55, "images_height_A": [-0.61, -0.69, -0.9, -1.2, -1.25], "images_eV": [2.14, 2.19, 2.55, 1.63, 1.4], "images_cell_moment_muB": [0, 0, 0, 0, 0]}, {"minimum_eV": 1.39, "height_A": -1.25, "nearest_neighbours_A": {"N": [2.06, 2.27, 2.35], "C": [2.33, 2.64, 2.81, 2.83]}}, {"hop": "climbed", "top_eV": 2.5, "images_height_A": [-1.25, -1.35, -1.48, -1.54, -1.63, -1.66, -1.67], "images_eV": [1.4, 1.65, 2.51, 0.91, 0.2, 0.03, 0.0], "images_cell_moment_muB": [0.0, 0.0, 0.0, 0.8, 0.9, 0.9, 0.9]}, {"minimum_eV": 0.0, "height_A": -1.67, "nearest_neighbours_A": {"N": [2.17, 2.17, 2.18]}}], "crosses_this_far_from_the_axis_A": 0.9, "higher_paths_tops_eV": [3.64]}, "structures": {"about": "Cartesian positions in Å, from r²SCAN+rVV10, of the guest and of 24 of the sheet's atoms about its way.", "cell": [[14.728, 0.0, 0.0], [-7.364, 12.755, 0.0], [0.0, 0.0, 14.0]], "empty": ["N 1.30 -0.75 -0.04", "C -1.17 2.14 -0.05", "N -0.01 1.50 -0.17", "C -2.45 4.26 0.02", "C -1.22 3.56 -0.01", "C 1.27 -2.08 0.02", "C 2.47 -2.84 0.02", "C 2.44 -0.06 -0.05", "C 3.70 -0.72 -0.03", "C 1.16 2.13 -0.10", "C 2.41 1.39 -0.09", "C 0.00 4.27 -0.02", "C 1.22 3.56 -0.03", "C 3.64 2.10 -0.06", "C 2.45 4.25 -0.02", "C -3.69 -0.72 0.01", "C -3.69 -2.13 0.02", "C -2.47 -2.83 0.03", "C -2.44 -0.05 0.07", "N -1.30 -0.74 0.20", "C -3.65 2.10 0.01", "C -2.41 1.39 0.01", "C -1.26 -2.08 0.10", "C 0.00 -2.78 0.07"], "landing_from_above": ["Y -0.03 0.00 1.87", "N 1.34 -0.77 0.38", "C -1.20 2.16 0.16", "N 0.00 1.55 0.35", "C -2.46 4.26 -0.05", "C -1.23 3.56 0.00", "C 1.27 -2.12 0.19", "C 2.47 -2.85 0.03", "C 2.47 -0.04 0.20", "C 3.70 -0.72 0.05", "C 1.20 2.16 0.17", "C 2.42 1.40 0.20", "C 0.00 4.27 -0.04", "C 1.23 3.56 0.00", "C 3.66 2.11 0.09", "C 2.46 4.26 -0.04", "C -3.70 -0.72 0.00", "C -3.70 -2.13 -0.04", "C -2.47 -2.85 0.00", "C -2.47 -0.04 0.16", "N -1.34 -0.77 0.33", "C -3.66 2.11 0.06", "C -2.42 1.40 0.17", "C -1.27 -2.12 0.16", "C 0.00 -2.80 0.18"], "top_of_the_path": ["Y -0.29 0.92 1.10", "N 1.31 -0.69 0.41", "C -1.23 2.23 -0.86", "N -0.72 1.55 -1.71", "C -2.44 4.24 -0.08", "C -1.21 3.58 -0.31", "C 1.25 -2.05 0.27", "C 2.46 -2.81 0.17", "C 2.50 -0.02 0.26", "C 3.71 -0.71 0.13", "C 1.32 2.16 0.20", "C 2.51 1.43 0.18", "C 0.02 4.24 -0.14", "C 1.28 3.52 -0.04", "C 3.73 2.13 0.03", "C 2.50 4.25 -0.08", "C -3.74 -0.75 0.03", "C -3.71 -2.16 0.00", "C -2.47 -2.85 0.04", "C -2.54 -0.07 0.18", "N -1.36 -0.77 0.25", "C -3.67 2.09 0.13", "C -2.47 1.34 0.29", "C -1.27 -2.11 0.16", "C 0.00 -2.77 0.21"]}, "run_times": ["relaxation with r²SCAN+rVV10 in our DFT code (2 atoms): 4 s on 8 vCPUs (AMD EPYC).", "starting structures, relaxed by the learned potential PET-MAD-S 1.6 (71 atoms): 63 s on 4 vCPUs (AMD EPYC).", "r²SCAN+rVV10 relaxations in our DFT code, with searches for lower electronic states, 14 runs (71 to 72 atoms): 146 to 316 s each on 16 vCPUs (AMD EPYC, Intel Xeon).", "a search for resting places and paths, by the learned potential PET-MAD-S 1.6 (72 atoms): 745 s on 8 vCPUs (Intel Xeon).", "r²SCAN+rVV10 climbing elastic band in our DFT code, with a search for lower electronic states at its top, 8 runs (72 atoms): 319 to 2,042 s each on 16 vCPUs (AMD EPYC).", "single points in our DFT code, with searches for lower electronic states, by r²SCAN+rVV10, rev-vdW-DF2, RPBE, 5 runs (1 to 72 atoms): 99 to 515 s each on 16 vCPUs (AMD EPYC, Intel Xeon, Intel Xeon 6975P-C).", "HSE06+rVV10 single point in our DFT code, started from r²SCAN+rVV10's, with searches for lower electronic states, 4 runs (1 to 72 atoms): 21 to 43 s each on one H200.", "single points in our DFT code, with searches for lower electronic states, by r²SCAN+rVV10 (71 atoms): 249 s on 16 vCPUs (AMD EPYC).", "r²SCAN+rVV10 relaxation of the solid metal in our DFT code (2 atoms): 53 s on 8 vCPUs (AMD EPYC)."]}